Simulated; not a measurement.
{"formula": "Cr3GaC2", "space_group": "P6_3/mmc", "property": "electric field gradients and quadrupole couplings", "method": {"name": "r²SCAN", "program": "dft", "known_error": "In our tests on 74 crystals, none a known magnet or with a U, 83 quadrupole couplings lay typically 10% from the measured ones, but small ones can be far off, and in four salts with nearly degenerate d orbitals Fe's Mössbauer splittings were mostly 1.6 to 3 times too large."}, "notes": ["The gradients are for atoms at rest. Vzz is the tensor's principal value of largest size. A coupling is the size of eQVzz/h, for the isotope's tabulated quadrupole moment Q (Stone, IAEA, INDC(NDS)-0833, 2021). A site's number counts its element's sites in the structure's order.", "The gradients are those of the magnetic state, whose order, uneven filling of the orbitals or slight distortion can give a site a gradient or an asymmetry that the structure's symmetry forbids. Where it makes a site's atoms differ, the largest is given. An NQR line leaves out the hyperfine field of that order, which would split it.", "The remaining notes are on the crystal's structure and ground state.", "r²SCAN puts the magnetic metals Cr, Fe and Co too low in energy beside many of their compounds, so one that has been made can seem unstable, most of all where that element is among its competing phases.", "r²SCAN can give a metal moments that are too large, or that the real one lacks, and can choose the wrong order."], "caution": "Some of these results are doubtful; see the notes after them.", "structure": {"cell": {"a": 2.974, "c": 17.065}, "sites": [["Cr", "2a", 0, 0, 0], ["Cr", "4f", "1/3", "2/3", 0.1271], ["Ga", "2b", 0, 0, 0.25], ["C", "4f", "1/3", "2/3", 0.5705]], "relaxed_in": "r²SCAN", "starting_structure": "a calculated one from the Open Quantum Materials Database"}, "values": {"sites": {"Cr1": {"Vzz_1e21_V_per_m2": 1.97, "asymmetry": 0.0, "isotope": "53Cr", "quadrupole_coupling_size_MHz": 7.13, "highest_NQR_line_MHz": 3.56}, "Cr2": {"Vzz_1e21_V_per_m2": 2.17, "asymmetry": 0.0, "isotope": "53Cr", "quadrupole_coupling_size_MHz": 7.87, "highest_NQR_line_MHz": 3.94}, "Ga": {"Vzz_1e21_V_per_m2": -14.6, "asymmetry": 0.0, "Vzz_axis": "along c", "isotope": "69Ga", "quadrupole_coupling_size_MHz": 60.5, "highest_NQR_line_MHz": 30.3}, "C": {"Vzz_1e21_V_per_m2": 0.43, "asymmetry": 0.0}}}, "ground_state": {"method": "r²SCAN", "program": "dft", "energy_above_hull_meV_per_atom": 8, "magnetic_order": "ferrimagnetic"}, "notes_on_the_results": {"notes": ["By Löwdin's projections, Ga's p orbital along the axis of Vzz holds 0.99 electrons, and the two across it 0.61 each on average. These counts move charge from anions to cations, so they compare only between sites with like neighbours, and to about 0.03 electron. In our tests such counts followed large changes of a gradient, but not always those of about 10%.", "At Cr1, Cr2 and C, a coarser mesh of k-points may change the gradient by up to a quarter, or by 0.04 × 10²¹ V/m² where it is small."]}, "run_times": {"this_property": ["r²SCAN single point with electric field gradients, 2 runs (12 atoms, spin-polarised): 15 s (867 k-points) and 33 s (1,764 k-points) on 16 vCPUs (AMD EPYC).", "r²SCAN single point (12 atoms, 867 k-points, spin-polarised): 20 s on 16 vCPUs (AMD EPYC).", "Together these used 18 vCPU-minutes."]}}